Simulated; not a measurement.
{"formula": "LuNbO4", "space_group": "P2/c", "property": "point defect", "of": {"defect": "Mg on Lu's site"}, "method": {"name": "HSE06 supercell at one k-point, with the atoms held where r²SCAN left them after a search in PBEsol, and corrected for its size", "program": "VASP 6.6.1, with our DFT code for the band gap and the permittivities, and pydefect 0.10.1 for the correction", "known_error": "Only two deep acceptors' levels were checked, which were 0.06 and 0.13 eV deeper than measured; it binds localised holes less deeply than our study in r²SCAN, by up to 2 eV in the widest gaps."}, "notes": ["Charges from +3 to −1 were calculated, in a supercell of 96 atoms whose images lie 10.7 Å apart. There, at one mean-value k-point, away from Γ, VASP relaxed 16 defect structures with PBEsol, and then, with r²SCAN, the best at each charge that the defect held. A relaxation stops, often at its first step in the second functional, once it is predicted to gain under 4 meV more in the first or 8 meV in the second, and that gain is counted. One that runs out of steps may have up to 50 meV left. The size correction (after Kumagai and Oba) uses a static permittivity of 15 to 23 by axis.", "This Mg has no valence electron left to give once the defect's charge is −1, so at +3 the further holes are on the host's atoms. Only the nearest neighbours are listed, so longer bonds may be left out.", "In such a compound of Nb, HSE06's gap may be too wide as well as too narrow, and the levels' depths err with it.", "The remaining notes are on the crystal's structure and ground state.", "In a wide-gap oxide of Ti, V, Nb, Ta, Mo or W, the gap in r²SCAN is typically 0 to 15% below the measured edge of absorption, by our tests."], "caution": "Some of these results are doubtful; see the notes after them.", "structure": {"cell": {"a": 5.051, "b": 5.358, "c": 5.246, "beta": 95.29}, "sites": [["Lu", "2e", 0, 0.2409, 0.25], ["Nb", "2f", 0.5, 0.7088, 0.25], ["O", "4g", 0.2503, 0.0744, 0.5891], ["O", "4g", 0.2605, 0.4403, 0.9799]], "relaxed_in": "r²SCAN", "starting_structure": "a calculated one from the Materials Project"}, "values": {"host_band_gap_eV": 4.97, "stable_charges": [3, -1], "transition_levels": [{"charges": "+3/-1", "above_valence_band_eV": 0.8, "below_conduction_band_eV": 4.18}]}, "ground_state": {"method": "r²SCAN", "program": "our DFT code", "energy_above_hull_meV_per_atom": 0, "magnetic_order": "none"}, "notes_on_the_results": {"notes": ["VASP then ran HSE06 on five of the defect's structures and on the perfect cell, with the atoms held. Those are the states that were stable in r²SCAN or might become so, and the hybrid hasn't tested any other charge. The valence-band top is the perfect cell's highest level, moved by r²SCAN's step from its k-point to the true top, and the gap of 5.0 eV is HSE06's by our DFT code.", "As the Fermi level rises through the gap, the defect's charge goes from +3 to −1. (+3/−1) lies 0.80 eV above the valence-band top and 4.18 eV below the conduction-band bottom. It takes more than one electron at once (negative U), and there the charge +2 lies 0.20 eV higher, +1 lies 0.56 eV higher and 0 lies 0.18 eV higher.", "Counting from the valence-band top, the study from r²SCAN's energies, in the same gap, has (+3/0) at 0.72 eV; (0/−1) at 0.75 eV. That study's energy at a charge of 0 isn't plain r²SCAN's, whose self-interaction tends to spread a carrier. The trapped hole's energy is taken from its orbital, as calculated in the same structure without that carrier.", "At a charge of −1, it has 6 O at 2.14 to 2.32 Å, where Lu had 8 O at 2.27 to 2.41 Å (of which 2 O are now 2.73 Å away). At a charge of +3, it has 6 O at 1.99 to 2.20 Å, where Lu had 8 O at 2.27 to 2.41 Å (of which 2 O are now 2.67 to 2.72 Å away), and lies 0.6 Å off the site, and one O atom has moved 1.4 Å towards the defect's site, and two O have formed a bond of 1.43 Å.", "At a charge of +2, HSE06 leaves a force of 2.3 eV/Å, net of any in the perfect cell, on an atom of a localised state that misses being stable by 0.20 eV, so that state might gain up to some tenths of an eV by relaxing. With self-interaction taken out, the study in r²SCAN traps a hole 0.75 eV from the valence-band top, at a charge of 0. Methods can differ by half an eV or more on such a carrier, even on one structure.", "Another form of this crystal is 5 meV per atom lower, so this one may be unstable to a distortion that this supercell can't hold."]}, "run_times": {"this_property": ["Our DFT code, r²SCAN single point (12 atoms, 72 k-points): 8 s on 4 vCPUs (Intel Xeon).", "Our DFT code, HSE06 single point with band energies (12 atoms, 40 k-points, bands at 3 k-points): 52 s on 16 vCPUs (AMD EPYC).", "Our DFT code, r²SCAN single point with band energies (12 atoms, 160 k-points, bands at 4 k-points): 13 s on 4 vCPUs (Intel Xeon).", "Our DFT code, r²SCAN DFPT Γ-point phonons, permittivity and Born charges with their ground state (12 atoms, 72 k-points, further k-points of its own for the field's response): 25 s on 16 vCPUs (AMD EPYC).", "pydefect, finite-size charge corrections, 29 runs: 2 to 5 s each on 4 vCPUs, summing to 77 s.", "Its runs, timed or not, include those on the perfect crystal, and the semilocal search for the defect's structures."]}}